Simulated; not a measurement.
{"formula": "Rb2Cu(O2)Cl4", "space_group": "I4/mmm", "property": "magnetic ordering temperature, exchange couplings and magnons", "method": {"name": "r²SCAN+rVV10 fit to collinear orders' energies, with a classical Monte Carlo", "program": "The DFT code and UppASD 6.0.2", "known_error": "Our tests had too few crystals with such spins to give its error."}, "notes": ["The couplings are from the energies of collinear orders, with the relaxed crystal held. 12 runs were made, in cells of up to 36 atoms. The k-meshes have 16 to 32 points.", "The Curie–Weiss temperature is much rougher than an ordering temperature, and can have the wrong sign where couplings compete.", "With the same couplings, quantum spins S would have mean-field and Curie–Weiss temperatures (S + 1)/S times as large as these classical ones.", "The remaining notes are on the crystal's structure and ground state.", "Without a U, the gap in r²SCAN+rVV10 of a compound with moments on an open d shell can be several times too narrow.", "r²SCAN+rVV10 can choose the wrong magnetic order, or give one to a crystal that really has none."], "caution": "Some of these results are doubtful; see the notes after them.", "values": {"curie_temperature_K": null}, "structure": {"cell": {"a": 7.584, "c": 8.014}, "sites": [["Rb", "4d", 0, 0.5, 0.25], ["Cu", "2a", 0, 0, 0], ["O", "4e", 0, 0, 0.4248], ["Cl", "8h", 0.2112, 0.2112, 0]], "relaxed_in": "r²SCAN+rVV10", "starting_structure": "a calculated one, made by putting other elements into a structure from the Materials Project or the Crystallography Open Database and relaxing it with the learned potential PET-OMat"}, "ground_state": {"method": "r²SCAN+rVV10", "program": "dft", "energy_above_hull_meV_per_atom": 24, "magnetic_order": "ferromagnetic"}, "notes_on_the_results": {"notes": ["The fit is too poor for any of the figures below to be given as a value. Such a misfit comes from couplings of more than two spins, from orbitals that are filled differently in different orders, or from longer couplings than could be fitted.", "They are fitted to E = −Σ J e·e over pairs of unit vectors, so a positive J favours parallel spins. There are 3 couplings, out to 8.0 Å, which take in those of longer bonds. Of the couplings, 2 are too small to tell from none, and taken as none. The fit misses the energies by 360 meV per spin, where those energies span 1600 meV per spin. The spins are Cu 3.0 μB, as their shares of the net moment when all are parallel.", "The chief couplings in meV, each with the first atom's number of such neighbours: Cu–Cu +343.2 (2 at 8.01 Å).", "All of one atom's couplings add up to: Cu +686 meV.", "In the model this order is stable against every small turn, so no spiral, canting or other order lies lower.", "In a classical Monte Carlo (UppASD) it orders at 79 K, against 2660 K in mean field. Its couplings of over a twentieth of the strongest join the spins only into chains. The Monte Carlo's figure then rests on what little holds the order together, and on the shape of the sample that was simulated, so it isn't given as a value. Whether and where the real crystal orders would also depend on quantum fluctuations and on the anisotropy, which is left out. The Curie–Weiss temperature is +2660 K for these classical spins.", "Magnons, by UppASD's linear spin-wave theory without anisotropy: their band is 915 meV wide, and some spins twist almost freely, at least in one direction, so no stiffness is given for the long waves."]}, "run_times": {"this_property": ["r²SCAN+rVV10 single point, 6 runs (18 atoms, spin-polarised): from 9 s (3×3×3 k-mesh) to 18 s (32 k-points) on 4 vCPUs (AMD EPYC), summing to 77 s.", "r²SCAN+rVV10 single point, 6 runs (36 atoms, spin-polarised): from 12 s to 38 s (both of those: 16 k-points) on 16 vCPUs, summing to 1.9 min.", "UppASD, classical Heisenberg Monte Carlo temperature scan with the model's ground state and spin waves (1 spin and 1 coupling per cell, supercells of some thousands of spins): 23 s on 16 vCPUs (AMD EPYC).", "Together these used 42 vCPU-minutes."]}}